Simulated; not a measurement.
{"formula": "CaAu3AlSn", "space_group": "C2/c", "property": "optical response and colour of a metal", "method": {"name": "r²SCAN", "program": "dft", "known_error": "In our tests on 21 metals, its reflectance near 633 nm missed the measured one by 4 percentage points in the median, but by 19 to 28 in copper, TiN and AuAl₂, and in an earlier test by 38 in VN."}, "notes": ["The spectrum is that of independent particles, without local fields or spin–orbit coupling. The free electrons' damping isn't calculated, but taken as 0.1 eV. The transitions between bands are smeared by 0.1 eV, and their lifetimes, which would smooth peaks and dips, are left out.", "A reflectance is a flat surface's at normal incidence, and the colour is that of its mirror reflection in daylight. They and ε are means over polarisations. The film is free-standing and has that mean ε, and the sunlight is AM1.5G. The sphere is far smaller than the wavelength, and a value for a range is a mean over photon energy.", "r²SCAN puts the filled d bands of Au too high, so any transitions from them begin too low, in a true metal by some tenths of an eV.", "The lowest plasmon is taken as the first energy at which ε₁ rises through zero with an ε₂ under 2, or under 5 if that zero is sharp. The strongest peak of energy loss can lie far higher. Over 8 eV ε₁ often grazes zero, so the plasmon can be many eV wide, and another zero could have counted. Its energy hasn't been tested against measurement."], "structure": {"cell": {"a": 6.49, "b": 14.207, "c": 5.967, "beta": 108.5}, "sites": [["Ca", "4e", 0, 0.2296, 0.25], ["Au", "4e", 0, 0.8047, 0.25], ["Au", "8f", 0.2137, 0.4257, 0.4223], ["Al", "4e", 0, 0.9864, 0.25], ["Sn", "4e", 0, 0.6119, 0.25]], "relaxed_in": "r²SCAN", "starting_structure": "a calculated one from the Alexandria database"}, "values": {"unscreened_plasma_energy_of_free_electrons_eV": 3.98, "least_unscreened_plasma_energy_over_polarisations_eV": 3.02, "polarisation_of_plasmon_and_onset": "in the direction in which the crystal conducts best", "lowest_plasmon_eV": 10.63, "interband_onset_eV": null, "reflectance_percent": {"450 nm": 67, "550 nm": 68, "633 nm": 70, "650 nm": 70}, "permittivity_at_633_nm": {"ε1": -15, "ε2": 21}, "interband_ε2": {"0.5 eV": 86, "0.75 eV": 77, "1 eV": 61, "1.25 eV": 45, "1.5 eV": 35, "2 eV": 20, "3 eV": 8.9, "5 eV": 4.5}, "plasmonic_quality_−ε1/ε2_at_633_nm": 0.72, "colour_CIELAB": {"L*": 86, "a*": 0, "b*": 2, "C*": 2}, "sunlight_absorbed_by_an_opaque_piece_percent": 30, "daylight_through_a_10_nm_film_percent": 23, "width_of_hyperbolic_range_eV": 0.0, "absorption_of_a_small_sphere_in_water_um2_per_um3": {"400 to 700 nm": 15, "700 to 1350 nm": 3.3}, "mean_interband_ε2_from_800_to_2500_nm": 59}, "ground_state": {"method": "r²SCAN", "program": "dft", "energy_above_hull_meV_per_atom": 112, "magnetic_order": "none"}, "notes_on_the_results": {"notes": ["The free electrons' plasma energy is 3.98 eV (5.1 at 34° from c, 3.5 along b and 3.0 at 52° from a). The plasmon is given for light polarised in the direction in which the crystal conducts best. With the transitions between bands, the lowest plasmon lies at 10.63 eV, where that polarisation's ε₁ rises through zero and ε₂, with the free electrons' part, is 1.1.", "For light polarised in the direction in which the crystal conducts best, the ε₂ of the transitions between bands is already over 1 at 0.3 eV, the lowest energy that is looked at, so no onset is given. A clear window, in which it stays under 1 just above the plasmon, is looked for only where the plasmon lies under 5 eV.", "At 633 nm, by axis, ε is −23 + 18i at 36° from c, −17 + 28i along b and −5.4 + 17i at 54° from a. Depending on the polarisation, the reflectance runs from 58 to 79%, a contrast of 21 points.", "The absorption of a small sphere of it in water has no strong, clear peak between 0.5 and 5 eV, but rises to 100 μm² per μm³ by 5 eV. The sphere's plasmon needs ε₁ near −3.5 and a small ε₂.", "From 0.39 eV to 0.95 eV, ε₁ is negative for one polarisation and positive for another. But to count as hyperbolic it has to be larger in size than ε₂ in both, and no such range is 0.05 eV wide. Within that stretch it comes nearest at 0.70 eV, where ε is −46 + 108i at 31° from c and 19 + 75i along b."]}, "run_times": {"this_property": ["r²SCAN single point with independent-particle optics (12 atoms, 240 k-points, 170 bands, k·p interpolation between the k-points): 59 s on 16 vCPUs (AMD EPYC)."]}}